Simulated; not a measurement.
{"series": "the reactions of one bond (at Si89–Si104, one of the stack's own Si–Si bonds) in a stack of SiO₂ on Si(001) (model 3), by the reagent", "what_changes": "the reagent", "about": "These values are gathered from the members' own records, and the series may have further members that aren't given here. A pair of members is compared in the methods that have both. The methods disagree on it if two put it in opposite orders, each by more than any stated margin, and it's otherwise too close to tell if one is within that margin. Signs are counted likewise. A percentage is null where the mean size is within the margin. Agreement between methods doesn't show that they're right.", "quantities": [{"quantity": "the barrier from the start, in eV", "methods_and_checks": ["Plane-wave PAW DFT, with waves that fade out about a cutoff of 510 eV and end at 561, the one k-point (¼, ¼, ¼) and 0.01 eV of Gaussian smearing. A learned potential proposed each route, and r²SCAN and HSE06 each relaxed its ends and its elastic band, unless a member's note says otherwise. The other hybrids are single points on HSE06's path, and the other functionals on r²SCAN's. Each member has its own lowest route, so the partner atoms can differ, as well as what the series changes. A route has a start and an end. Each is this route's own local minimum, with the reactants or the products side by side, and their lowest form can lie well under it. Against 10 measured activation energies of H₂'s reaction with dangling bonds and of the H's loss, with zero-point terms, HSE06 was 0.35 eV off on average (16% of their size). That missed our marks, but beat predicting no change between like cases. The others' mean misses were: HISS 0.36 eV (17%), r²SCAN 0.39 eV (18%). At the Si and Ge of a channel, its barriers counted from H₂ in the gas were on average 0.33 eV too low (21%), and its energies to free an H atom 0.48 eV too high (18%). Some of the measured barriers count from H₂ dissolved in the oxide, which could move that first error by 0.1 eV (6%) either way. Those are all in Si, SiGe, SiC or SiO₂, and no other material's, passivant's or step's energy was checked. On SiO₂ on Si(001) (model 3): The disorder of so small a cell leaves a built-in field of about 0.5 V/nm in the film, in HSE06, which shifts its levels with depth."], "members": [{"member": "H that leaves", "note": "The step is Si–H–Si → Si–Si + H on a nearby anion, in a cell of charge +1. In r²SCAN another route's end, with the products placed otherwise, lies 0.40 eV under this one's, so the barrier from there is that much higher.", "HSE06": 1.46, "HISS": 1.72, "r²SCAN": 1.42}, {"member": "HCl", "note": "The step is Si–Si + HCl → Si–Cl + H–Si. In HSE06 and r²SCAN the path passes a well of at least 0.46 eV, so it is more than one step, and only one of its tops was climbed.", "HSE06": 1.5, "HISS": 1.65, "r²SCAN": 1.39, "r²SCAN+rVV10": 1.38, "RPBE": 1.39}, {"member": "HF", "note": "The step is Si–Si + HF → Si–F + H–Si. In HSE06 and r²SCAN the program warned that an end may lie above its minimum, which would make the barrier from it too low.", "HSE06": 1.9, "HISS": 2.02, "r²SCAN": 1.79, "r²SCAN+rVV10": 1.78, "RPBE": 1.79}, {"member": "H₂", "note": "The step is Si–Si + H₂ → Si–H + H–Si. In r²SCAN another route's start, with the reactants placed otherwise, lies 0.84 eV under this one's, so the barrier from there is that much higher.", "HSE06": 1.71, "HISS": 1.88, "r²SCAN": 1.57, "r²SCAN+rVV10": 1.55, "RPBE": 1.49}, {"member": "H₂O", "note": "The step is Si–Si + H₂O → Si–OH + H–Si. In HSE06 and r²SCAN an atom over 5 Å away moves by over 0.4 Å between the ends, so the energies may include a change in the stack itself.", "HSE06": 2.96, "HISS": 3.12, "r²SCAN": 2.92, "r²SCAN+rVV10": 2.95, "RPBE": 2.95}, {"member": "H₂S", "note": "The step is Si–Si + H₂S → Si–SH + H–Si. In HSE06 and r²SCAN the program warned that an end may lie above its minimum, which would make the barrier from it too low. In HSE06 the path passes a well of at least 0.37 eV, so it is more than one step, and only one of its tops was climbed. In r²SCAN the path passes a well of at least 0.32 eV, so it is more than one step, and only one of its tops was climbed. In r²SCAN another route's end, with the products placed otherwise, lies 0.11 eV under this one's, so the barrier from there is that much higher.", "HSE06": 2.13, "HISS": 2.26, "r²SCAN": 2.05, "r²SCAN+rVV10": 2.04, "RPBE": 2.02}, {"member": "NH₃", "note": "The step is Si–Si + NH₃ → Si–NH₂ + H–Si. In r²SCAN the path passes a well of at least 0.26 eV, so it is more than one step, and only one of its tops was climbed.", "HSE06": 2.8, "HISS": 2.99, "r²SCAN": 2.77, "r²SCAN+rVV10": 2.75, "RPBE": 2.75}], "agreement": {"margin": 0.05, "all methods": {"on_each_member's_sign": {"agree": 7, "disagree": 0}, "on_each_pair's_order": {"agree": 20, "disagree": 0, "too_close_to_tell": 1}}, "HISS against HSE06": {"on_each_member's_sign": {"agree": 7, "disagree": 0}, "on_each_pair's_order": {"agree": 20, "disagree": 0, "too_close_to_tell": 1}, "mean_difference": 0.169, "mean_absolute_difference_as_percent_of_the_mean_size": 8.2, "mean_absolute_difference_in_changes_between_members_as_percent_of_their_mean_size": 7.4}, "r²SCAN against HSE06": {"on_each_member's_sign": {"agree": 7, "disagree": 0}, "on_each_pair's_order": {"agree": 20, "disagree": 0, "too_close_to_tell": 1}, "mean_difference": -0.0786, "mean_absolute_difference_as_percent_of_the_mean_size": 3.8, "mean_absolute_difference_in_changes_between_members_as_percent_of_their_mean_size": 7.2}, "r²SCAN+rVV10 against HSE06": {"on_each_member's_sign": {"agree": 6, "disagree": 0}, "on_each_pair's_order": {"agree": 15, "disagree": 0}, "mean_difference": -0.0917, "mean_absolute_difference_as_percent_of_the_mean_size": 4.2, "mean_absolute_difference_in_changes_between_members_as_percent_of_their_mean_size": 9.2}, "RPBE against HSE06": {"on_each_member's_sign": {"agree": 6, "disagree": 0}, "on_each_pair's_order": {"agree": 15, "disagree": 0}, "mean_difference": -0.102, "mean_absolute_difference_as_percent_of_the_mean_size": 4.7, "mean_absolute_difference_in_changes_between_members_as_percent_of_their_mean_size": 11.4}}}, {"quantity": "the reverse barrier, in eV", "methods_and_checks": ["Plane-wave PAW DFT, with waves that fade out about a cutoff of 510 eV and end at 561, the one k-point (¼, ¼, ¼) and 0.01 eV of Gaussian smearing. A learned potential proposed each route, and r²SCAN and HSE06 each relaxed its ends and its elastic band, unless a member's note says otherwise. The other hybrids are single points on HSE06's path, and the other functionals on r²SCAN's. Each member has its own lowest route, so the partner atoms can differ, as well as what the series changes. A route has a start and an end. Each is this route's own local minimum, with the reactants or the products side by side, and their lowest form can lie well under it. Against 10 measured activation energies of H₂'s reaction with dangling bonds and of the H's loss, with zero-point terms, HSE06 was 0.35 eV off on average (16% of their size). That missed our marks, but beat predicting no change between like cases. The others' mean misses were: HISS 0.36 eV (17%), r²SCAN 0.39 eV (18%). At the Si and Ge of a channel, its barriers counted from H₂ in the gas were on average 0.33 eV too low (21%), and its energies to free an H atom 0.48 eV too high (18%). Some of the measured barriers count from H₂ dissolved in the oxide, which could move that first error by 0.1 eV (6%) either way. Those are all in Si, SiGe, SiC or SiO₂, and no other material's, passivant's or step's energy was checked. On SiO₂ on Si(001) (model 3): The disorder of so small a cell leaves a built-in field of about 0.5 V/nm in the film, in HSE06, which shifts its levels with depth."], "members": [{"member": "H that leaves", "note": "The step is Si–H–Si → Si–Si + H on a nearby anion, in a cell of charge +1. In r²SCAN another route's end, with the products placed otherwise, lies 0.40 eV under this one's, so the barrier from there is that much higher.", "HSE06": 0.91, "HISS": 1.12, "r²SCAN": 0.72}, {"member": "HCl", "note": "The step is Si–Si + HCl → Si–Cl + H–Si. In HSE06 and r²SCAN the path passes a well of at least 0.46 eV, so it is more than one step, and only one of its tops was climbed.", "HSE06": 1.0, "HISS": 1.16, "r²SCAN": 0.91, "r²SCAN+rVV10": 0.9, "RPBE": 0.8}, {"member": "HF", "note": "The step is Si–Si + HF → Si–F + H–Si. In HSE06 and r²SCAN the program warned that an end may lie above its minimum, which would make the barrier from it too low.", "HSE06": 2.04, "HISS": 2.24, "r²SCAN": 2.03, "r²SCAN+rVV10": 2.02, "RPBE": 1.8}, {"member": "H₂", "note": "The step is Si–Si + H₂ → Si–H + H–Si. In r²SCAN another route's start, with the reactants placed otherwise, lies 0.84 eV under this one's, so the barrier from there is that much higher.", "HSE06": 1.69, "HISS": 1.93, "r²SCAN": 1.61, "r²SCAN+rVV10": 1.58, "RPBE": 1.42}, {"member": "H₂O", "note": "The step is Si–Si + H₂O → Si–OH + H–Si. In HSE06 and r²SCAN an atom over 5 Å away moves by over 0.4 Å between the ends, so the energies may include a change in the stack itself.", "HSE06": 3.25, "HISS": 3.49, "r²SCAN": 3.22, "r²SCAN+rVV10": 3.21, "RPBE": 3.08}, {"member": "H₂S", "note": "The step is Si–Si + H₂S → Si–SH + H–Si. In HSE06 and r²SCAN the program warned that an end may lie above its minimum, which would make the barrier from it too low. In HSE06 the path passes a well of at least 0.37 eV, so it is more than one step, and only one of its tops was climbed. In r²SCAN the path passes a well of at least 0.32 eV, so it is more than one step, and only one of its tops was climbed. In r²SCAN another route's end, with the products placed otherwise, lies 0.11 eV under this one's, so the barrier from there is that much higher.", "HSE06": 1.08, "HISS": 1.14, "r²SCAN": 0.98, "r²SCAN+rVV10": 0.98, "RPBE": 0.94}, {"member": "NH₃", "note": "The step is Si–Si + NH₃ → Si–NH₂ + H–Si. In r²SCAN the path passes a well of at least 0.26 eV, so it is more than one step, and only one of its tops was climbed.", "HSE06": 1.68, "HISS": 1.89, "r²SCAN": 1.69, "r²SCAN+rVV10": 1.68, "RPBE": 1.5}], "agreement": {"margin": 0.05, "all methods": {"on_each_member's_sign": {"agree": 7, "disagree": 0}, "on_each_pair's_order": {"agree": 17, "disagree": 0, "too_close_to_tell": 4}}, "HISS against HSE06": {"on_each_member's_sign": {"agree": 7, "disagree": 0}, "on_each_pair's_order": {"agree": 17, "disagree": 0, "too_close_to_tell": 4}, "mean_difference": 0.189, "mean_absolute_difference_as_percent_of_the_mean_size": 11.3, "mean_absolute_difference_in_changes_between_members_as_percent_of_their_mean_size": 7.3}, "r²SCAN against HSE06": {"on_each_member's_sign": {"agree": 7, "disagree": 0}, "on_each_pair's_order": {"agree": 20, "disagree": 0, "too_close_to_tell": 1}, "mean_difference": -0.07, "mean_absolute_difference_as_percent_of_the_mean_size": 4.4, "mean_absolute_difference_in_changes_between_members_as_percent_of_their_mean_size": 8.7}, "r²SCAN+rVV10 against HSE06": {"on_each_member's_sign": {"agree": 6, "disagree": 0}, "on_each_pair's_order": {"agree": 14, "disagree": 0, "too_close_to_tell": 1}, "mean_difference": -0.0617, "mean_absolute_difference_as_percent_of_the_mean_size": 3.4, "mean_absolute_difference_in_changes_between_members_as_percent_of_their_mean_size": 6.0}, "RPBE against HSE06": {"on_each_member's_sign": {"agree": 6, "disagree": 0}, "on_each_pair's_order": {"agree": 14, "disagree": 0, "too_close_to_tell": 1}, "mean_difference": -0.2, "mean_absolute_difference_as_percent_of_the_mean_size": 11.2, "mean_absolute_difference_in_changes_between_members_as_percent_of_their_mean_size": 6.2}}}, {"quantity": "the reaction energy, in eV", "methods_and_checks": ["Plane-wave PAW DFT, with waves that fade out about a cutoff of 510 eV and end at 561, the one k-point (¼, ¼, ¼) and 0.01 eV of Gaussian smearing. A learned potential proposed each route, and r²SCAN and HSE06 each relaxed its ends and its elastic band, unless a member's note says otherwise. The other hybrids are single points on HSE06's path, and the other functionals on r²SCAN's. Each member has its own lowest route, so the partner atoms can differ, as well as what the series changes. A route has a start and an end. Each is this route's own local minimum, with the reactants or the products side by side, and their lowest form can lie well under it. Against 10 measured activation energies of H₂'s reaction with dangling bonds and of the H's loss, with zero-point terms, HSE06 was 0.35 eV off on average (16% of their size). That missed our marks, but beat predicting no change between like cases. The others' mean misses were: HISS 0.36 eV (17%), r²SCAN 0.39 eV (18%). At the Si and Ge of a channel, its barriers counted from H₂ in the gas were on average 0.33 eV too low (21%), and its energies to free an H atom 0.48 eV too high (18%). Some of the measured barriers count from H₂ dissolved in the oxide, which could move that first error by 0.1 eV (6%) either way. Those are all in Si, SiGe, SiC or SiO₂, and no other material's, passivant's or step's energy was checked. On SiO₂ on Si(001) (model 3): The disorder of so small a cell leaves a built-in field of about 0.5 V/nm in the film, in HSE06, which shifts its levels with depth."], "members": [{"member": "H that leaves", "note": "The step is Si–H–Si → Si–Si + H on a nearby anion, in a cell of charge +1. In r²SCAN another route's end, with the products placed otherwise, lies 0.40 eV under this one's, so the barrier from there is that much higher.", "HSE06": 0.55, "HISS": 0.6, "r²SCAN": 0.7}, {"member": "HCl", "note": "The step is Si–Si + HCl → Si–Cl + H–Si. In HSE06 and r²SCAN the path passes a well of at least 0.46 eV, so it is more than one step, and only one of its tops was climbed.", "HSE06": 0.5, "HISS": 0.49, "r²SCAN": 0.48, "r²SCAN+rVV10": 0.48, "RPBE": 0.6}, {"member": "HF", "note": "The step is Si–Si + HF → Si–F + H–Si. In HSE06 and r²SCAN the program warned that an end may lie above its minimum, which would make the barrier from it too low.", "HSE06": -0.14, "HISS": -0.22, "r²SCAN": -0.24, "r²SCAN+rVV10": -0.24, "RPBE": -0.02}, {"member": "H₂", "note": "The step is Si–Si + H₂ → Si–H + H–Si. In r²SCAN another route's start, with the reactants placed otherwise, lies 0.84 eV under this one's, so the barrier from there is that much higher.", "HSE06": 0.02, "HISS": -0.05, "r²SCAN": -0.04, "r²SCAN+rVV10": -0.03, "RPBE": 0.07}, {"member": "H₂O", "note": "The step is Si–Si + H₂O → Si–OH + H–Si. In HSE06 and r²SCAN an atom over 5 Å away moves by over 0.4 Å between the ends, so the energies may include a change in the stack itself.", "HSE06": -0.29, "HISS": -0.37, "r²SCAN": -0.3, "r²SCAN+rVV10": -0.26, "RPBE": -0.13}, {"member": "H₂S", "note": "The step is Si–Si + H₂S → Si–SH + H–Si. In HSE06 and r²SCAN the program warned that an end may lie above its minimum, which would make the barrier from it too low. In HSE06 the path passes a well of at least 0.37 eV, so it is more than one step, and only one of its tops was climbed. In r²SCAN the path passes a well of at least 0.32 eV, so it is more than one step, and only one of its tops was climbed. In r²SCAN another route's end, with the products placed otherwise, lies 0.11 eV under this one's, so the barrier from there is that much higher.", "HSE06": 1.06, "HISS": 1.12, "r²SCAN": 1.06, "r²SCAN+rVV10": 1.06, "RPBE": 1.08}, {"member": "NH₃", "note": "The step is Si–Si + NH₃ → Si–NH₂ + H–Si. In r²SCAN the path passes a well of at least 0.26 eV, so it is more than one step, and only one of its tops was climbed.", "HSE06": 1.12, "HISS": 1.1, "r²SCAN": 1.07, "r²SCAN+rVV10": 1.07, "RPBE": 1.25}], "agreement": {"margin": 0.05, "all methods": {"on_each_member's_sign": {"agree": 5, "disagree": 0, "too_close_to_tell": 2}, "on_each_pair's_order": {"agree": 18, "disagree": 0, "too_close_to_tell": 3}}, "HISS against HSE06": {"on_each_member's_sign": {"agree": 6, "disagree": 0, "too_close_to_tell": 1}, "on_each_pair's_order": {"agree": 19, "disagree": 0, "too_close_to_tell": 2}, "mean_difference": -0.0214, "mean_absolute_difference_as_percent_of_the_mean_size": 10.1, "mean_absolute_difference_in_changes_between_members_as_percent_of_their_mean_size": 10.3}, "r²SCAN against HSE06": {"on_each_member's_sign": {"agree": 6, "disagree": 0, "too_close_to_tell": 1}, "on_each_pair's_order": {"agree": 19, "disagree": 0, "too_close_to_tell": 2}, "mean_difference": -0.0129, "mean_absolute_difference_as_percent_of_the_mean_size": 10.6, "mean_absolute_difference_in_changes_between_members_as_percent_of_their_mean_size": 12.7}, "r²SCAN+rVV10 against HSE06": {"on_each_member's_sign": {"agree": 5, "disagree": 0, "too_close_to_tell": 1}, "on_each_pair's_order": {"agree": 13, "disagree": 0, "too_close_to_tell": 2}, "mean_difference": -0.0317, "mean_absolute_difference_as_percent_of_the_mean_size": 8.0, "mean_absolute_difference_in_changes_between_members_as_percent_of_their_mean_size": 7.5}, "RPBE against HSE06": {"on_each_member's_sign": {"agree": 4, "disagree": 0, "too_close_to_tell": 2}, "on_each_pair's_order": {"agree": 15, "disagree": 0}, "mean_difference": 0.0967, "mean_absolute_difference_as_percent_of_the_mean_size": 18.5, "mean_absolute_difference_in_changes_between_members_as_percent_of_their_mean_size": 8.6}}}, {"quantity": "the top's height over the separated reactants, with the site neutral, any molecule in the gas and any carrier at the band edge of Si, in eV", "methods_and_checks": ["Plane-wave PAW DFT, with waves that fade out about a cutoff of 510 eV and end at 561, the one k-point (¼, ¼, ¼) and 0.01 eV of Gaussian smearing. A learned potential proposed each route, and r²SCAN and HSE06 each relaxed its ends and its elastic band, unless a member's note says otherwise. The other hybrids are single points on HSE06's path, and the other functionals on r²SCAN's. Each member has its own lowest route, so the partner atoms can differ, as well as what the series changes. A route has a start and an end. Each is this route's own local minimum, with the reactants or the products side by side, and their lowest form can lie well under it. Against 10 measured activation energies of H₂'s reaction with dangling bonds and of the H's loss, with zero-point terms, HSE06 was 0.35 eV off on average (16% of their size). That missed our marks, but beat predicting no change between like cases. The others' mean misses were: HISS 0.36 eV (17%), r²SCAN 0.39 eV (18%). At the Si and Ge of a channel, its barriers counted from H₂ in the gas were on average 0.33 eV too low (21%), and its energies to free an H atom 0.48 eV too high (18%). Some of the measured barriers count from H₂ dissolved in the oxide, which could move that first error by 0.1 eV (6%) either way. Those are all in Si, SiGe, SiC or SiO₂, and no other material's, passivant's or step's energy was checked. On SiO₂ on Si(001) (model 3): The disorder of so small a cell leaves a built-in field of about 0.5 V/nm in the film, in HSE06, which shifts its levels with depth."], "members": [{"member": "HCl", "note": "The step is Si–Si + HCl → Si–Cl + H–Si. In HSE06 and r²SCAN the path passes a well of at least 0.46 eV, so it is more than one step, and only one of its tops was climbed.", "HSE06": 2.25, "HISS": 2.33, "r²SCAN": 1.9, "r²SCAN+rVV10": 1.6, "RPBE": 2.67}, {"member": "HF", "note": "The step is Si–Si + HF → Si–F + H–Si. In HSE06 and r²SCAN the program warned that an end may lie above its minimum, which would make the barrier from it too low.", "HSE06": 1.91, "HISS": 2.0, "r²SCAN": 1.6, "r²SCAN+rVV10": 1.43, "RPBE": 2.11}, {"member": "H₂", "note": "The step is Si–Si + H₂ → Si–H + H–Si. In r²SCAN another route's start, with the reactants placed otherwise, lies 0.84 eV under this one's, so the barrier from there is that much higher.", "HSE06": 2.51, "HISS": 2.69, "r²SCAN": 2.38, "r²SCAN+rVV10": 2.27, "RPBE": 2.56}, {"member": "H₂O", "note": "The step is Si–Si + H₂O → Si–OH + H–Si. In HSE06 and r²SCAN an atom over 5 Å away moves by over 0.4 Å between the ends, so the energies may include a change in the stack itself.", "HSE06": 3.2, "HISS": 3.28, "r²SCAN": 2.89, "r²SCAN+rVV10": 2.69, "RPBE": 3.71}, {"member": "H₂S", "note": "The step is Si–Si + H₂S → Si–SH + H–Si. In HSE06 and r²SCAN the program warned that an end may lie above its minimum, which would make the barrier from it too low. In HSE06 the path passes a well of at least 0.37 eV, so it is more than one step, and only one of its tops was climbed. In r²SCAN the path passes a well of at least 0.32 eV, so it is more than one step, and only one of its tops was climbed. In r²SCAN another route's end, with the products placed otherwise, lies 0.11 eV under this one's, so the barrier from there is that much higher.", "HSE06": 3.16, "HISS": 3.2, "r²SCAN": 2.8, "r²SCAN+rVV10": 2.46, "RPBE": 3.66}, {"member": "NH₃", "note": "The step is Si–Si + NH₃ → Si–NH₂ + H–Si. In r²SCAN the path passes a well of at least 0.26 eV, so it is more than one step, and only one of its tops was climbed.", "HSE06": 3.0, "HISS": 3.12, "r²SCAN": 2.72, "r²SCAN+rVV10": 2.45, "RPBE": 3.43}], "agreement": {"margin": 0.05, "all methods": {"on_each_member's_sign": {"agree": 6, "disagree": 0}, "on_each_pair's_order": {"agree": 12, "disagree": 1, "too_close_to_tell": 2}}, "HISS against HSE06": {"on_each_member's_sign": {"agree": 6, "disagree": 0}, "on_each_pair's_order": {"agree": 14, "disagree": 0, "too_close_to_tell": 1}, "mean_difference": 0.0983, "mean_absolute_difference_as_percent_of_the_mean_size": 3.7, "mean_absolute_difference_in_changes_between_members_as_percent_of_their_mean_size": 8.6}, "r²SCAN against HSE06": {"on_each_member's_sign": {"agree": 6, "disagree": 0}, "on_each_pair's_order": {"agree": 14, "disagree": 0, "too_close_to_tell": 1}, "mean_difference": -0.29, "mean_absolute_difference_as_percent_of_the_mean_size": 10.9, "mean_absolute_difference_in_changes_between_members_as_percent_of_their_mean_size": 14.1}, "r²SCAN+rVV10 against HSE06": {"on_each_member's_sign": {"agree": 6, "disagree": 0}, "on_each_pair's_order": {"agree": 13, "disagree": 0, "too_close_to_tell": 2}, "mean_difference": -0.522, "mean_absolute_difference_as_percent_of_the_mean_size": 19.5, "mean_absolute_difference_in_changes_between_members_as_percent_of_their_mean_size": 29.5}, "RPBE against HSE06": {"on_each_member's_sign": {"agree": 6, "disagree": 0}, "on_each_pair's_order": {"agree": 13, "disagree": 1, "too_close_to_tell": 1}, "mean_difference": 0.352, "mean_absolute_difference_as_percent_of_the_mean_size": 13.2, "mean_absolute_difference_in_changes_between_members_as_percent_of_their_mean_size": 33.2}}}]}